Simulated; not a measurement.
{"material": "AgTa₀.₅Nb₀.₅O₃/LaAl₀.₇₅Sc₀.₂₅O₃ on LaGaO₃(001)", "family": "junctions of perovskite oxides", "design": {"substrate": "LaGaO3", "face": "001", "first": "AgTa0.5Nb0.5O3", "second": "LaAl0.75Sc0.25O3"}, "junction": "AgTa₀.₅Nb₀.₅O₃/LaAl₀.₇₅Sc₀.₂₅O₃ on LaGaO₃(001)", "structure": "perovskite", "substrate": "LaGaO₃", "face": "(001)", "method": {"program": "dft", "version": "0.2.0 for most permittivities and relaxations of superlattices", "settings": "PAW at 520 eV. Each layer is relaxed in r²SCAN as a strained bulk crystal. Its band edges are those of a dielectric-dependent hybrid, which is PBE0 with its share of exact exchange set once to the inverse of the layer's electronic permittivity in r²SCAN. r²SCAN adds the shifts from a finer k-mesh and from spin–orbit coupling. The potentials at the atoms of an r²SCAN superlattice line up the two layers, whose middles are held while the interfaces relax, and the barriers are the mean of its two interfaces'."}, "check_against_measurements": {"summary": "The barrier for holes was compared with five measured junctions (Schafranek et al., 2011; Treske et al., 2015; Baniecki et al., 2017; Kim et al., 2019; Hoffmann et al., 2026), which are too few for a verdict. Two of the five are photoemission values that their authors think 0.3 and 0.4 eV too small, and two more junctions were left out since laboratories disagree. Its mean error was 0.58 eV in a value, more than the measured values' mean size of 0.34 eV, and 0.43 eV in a change between two junctions, which beats predicting no change (0.73 eV) only through one of the five. Two barriers calculated as 1.1 eV were measured as 0.16 and 0.30 eV, and one calculated as −0.54 eV as 0.15 eV. HSE06, which hadn't been chosen beforehand, did better on the same five, with 0.37 eV in a value and 0.16 eV in a change. The barrier for electrons did worse than predicting no change, with a mean error of 1.2 eV on six junctions, whose values were derived from valence offsets and gaps, or from tunnelling fits that their authors call underestimates (Kim et al., 2017 and 2019; Cho et al., 2021). Alloys and the gaps are unchecked.", "properties": {"barrier for holes": {"bar": "missed, with too few cases, an error in a change of 0.43 eV, against a bar of 0.35 and 0.73 for predicting no change, and an error in a value of 0.58 eV, against a bar of 0.17", "least_change_taken_as_resolved": "0.75 eV"}}, "failed": {"barrier for electrons": "an error in a change of 0.83 eV, against a bar of 0.13 and 0.27 for predicting no change"}}, "warnings": "An alloy is one small ordered cell, the interfaces are undoped, and the atoms don't vibrate. Whether a layer could be grown, or would relax its strain, separate or take another structure, is untested. Each bulk layer keeps a centre of inversion, so a ferroelectric is calculated unpolarised. The superlattice's free planes can polarise. In five junctions with a titanate, barring their moves in the plane changed the r²SCAN line-up by up to 0.05 eV. Relaxed in the DFT code's r²SCAN, eleven alloys' lattice constants lay from 0.1% below to 0.8% above the interpolated ones, so an alloy's strains can be out by that much. Two B cations in equal amounts are in rock-salt order, whose gap may be far from a random alloy's. The layers share an AO plane at one interface and a BO₂ plane at the other, and the barriers are the mean of the two. Those planes leave no charge even where the cations' valences differ, so any electron gas is left out.", "definitions": "The barrier for electrons is the second layer's conduction edge less the first's, and that for holes is the first's valence edge less the second's. Of the four methods, the last is the result, and the only one that the check against measurements speaks of. The substrate only sets the lattice in the plane. Strain is positive under tension, against a lattice that in an alloy is interpolated linearly between calculated ones.", "barriers_from_the_first_layer_into_the_second_eV": {"r²SCAN": {"electrons": 2.503, "holes": 0.328}, "HSE06": {"electrons": 2.526, "holes": 0.25}, "dielectric-dependent hybrid": {"electrons": 2.702, "holes": 0.709}, "that hybrid with spin–orbit coupling": {"electrons": 2.714, "holes": 0.771}}, "calculated_alignment": "straddling (type I)", "layers": [{"material": "AgTa₀.₅Nb₀.₅O₃", "is_an_ordered_model_of_an_alloy": true, "strains_along_the_cell_vectors_in_the_plane_percent": [-0.81, -0.81], "principal_strains_in_the_plane_percent": [-0.81, -0.81], "strain_along_the_growth_percent": 0.68, "mean_bonds_A": {"Ta–O": 1.986, "Nb–O": 1.989}, "mean_B_O_B_angles_degrees": {"in the plane": 158.2, "across the plane": 164.6}, "electronic_permittivity_r2scan": 6.58, "share_of_exact_exchange": 0.152, "orbitals_of_the_edges_r2scan": {"valence": {"O 2p": 0.422, "Ag 4d": 0.577}, "conduction": {"Ta 5d": 0.41, "Nb 4d": 0.581}}, "gap_eV": {"r²SCAN": 1.746, "HSE06": 2.802, "dielectric-dependent hybrid": 2.673, "that hybrid with spin–orbit coupling": 2.602}, "structure_before_relaxing_A": {"symbols": ["O", "O", "O", "O", "O", "O", "O", "O", "O", "O", "O", "O", "Ta", "Nb", "Nb", "Ta", "Ag", "Ag", "Ag", "Ag"], "cell": [[5.509, 0.0, 0.0], [0.0, 5.509, 0.0], [0.0, 0.0, 7.893435]], "positions": [[1.239525, 1.514975, -0.197324], [3.994025, 1.239525, 0.197324], [1.514975, 4.269475, -0.197324], [4.269475, 3.994025, 0.197324], [0.275466, 0.0, 1.973359], [2.479034, 2.7545, 1.973359], [1.239525, 1.514975, 4.144042], [3.994025, 1.239525, 3.749393], [1.514975, 4.269475, 4.144042], [4.269475, 3.994025, 3.749393], [-0.275466, 0.0, 5.920076], [3.029966, 2.7545, 5.920076], [0.0, 0.0, 0.0], [2.7545, 2.7545, 0.0], [0.0, 0.0, 3.946718], [2.7545, 2.7545, 3.946718], [2.7545, 0.0, 1.973359], [0.0, 2.7545, 1.973359], [2.7545, 0.0, 5.920076], [0.0, 2.7545, 5.920076]]}, "structure_after_relaxing_A": {"symbols": ["O", "O", "O", "O", "O", "O", "O", "O", "O", "O", "O", "O", "Ta", "Nb", "Nb", "Ta", "Ag", "Ag", "Ag", "Ag"], "cell": [[5.509, 0.0, 0.0], [0.0, 5.509, 0.0], [-0.002341, 0.0, 7.908221]], "positions": [[1.143699, 1.605425, 7.718384], [3.901847, 1.148389, 0.188922], [1.604812, 4.360611, 7.719299], [4.362959, 3.903575, 0.189836], [0.260745, 0.053267, 1.974696], [2.492584, 2.807767, 1.979414], [1.146176, 1.606111, 4.143032], [3.89937, 1.149075, 3.764274], [1.607289, 4.359925, 4.143947], [4.360483, 3.902889, 3.765188], [5.245914, -0.053267, 5.933525], [3.014075, 2.701233, 5.928806], [0.0, -0.0, -0.0], [2.7545, 2.7545, -0.0], [-0.001171, -0.0, 3.95411], [2.753329, 2.7545, 3.95411], [2.751457, -0.049545, 1.976446], [0.001872, 2.704955, 1.977664], [2.755202, 0.049545, 5.931774], [-0.004213, 2.804045, 5.930557]]}}, {"material": "LaAl₀.₇₅Sc₀.₂₅O₃", "is_an_ordered_model_of_an_alloy": true, "strains_along_the_cell_vectors_in_the_plane_percent": [0.99, 0.99], "principal_strains_in_the_plane_percent": [0.99, 0.99], "strain_along_the_growth_percent": -0.48, "mean_bonds_A": {"Al–O": 1.928, "Sc–O": 2.062}, "mean_B_O_B_angles_degrees": {"in the plane": 162.8, "across the plane": 163.5}, "electronic_permittivity_r2scan": 4.48, "share_of_exact_exchange": 0.223, "orbitals_of_the_edges_r2scan": {"valence": {"O 2p": 0.933, "La 5p": 0.009, "La 5d": 0.044, "La 4f": 0.01}, "conduction": {"O 2s": 0.043, "O 2p": 0.046, "La 5d": 0.709, "La 4f": 0.196}}, "gap_eV": {"r²SCAN": 4.578, "HSE06": 5.578, "dielectric-dependent hybrid": 6.085, "that hybrid with spin–orbit coupling": 6.087}, "structure_before_relaxing_A": {"symbols": ["O", "O", "O", "O", "O", "O", "O", "O", "O", "O", "O", "O", "Al", "Al", "Al", "Sc", "La", "La", "La", "La"], "cell": [[5.509, 0.0, 0.0], [0.0, 5.509, 0.0], [0.0, 0.0, 7.669537]], "positions": [[1.239525, 1.514975, -0.191727], [3.994025, 1.239525, 0.191727], [1.514975, 4.269475, -0.191727], [4.269475, 3.994025, 0.191727], [0.275467, 0.0, 1.917384], [2.479033, 2.7545, 1.917384], [1.239525, 1.514975, 4.026495], [3.994025, 1.239525, 3.643041], [1.514975, 4.269475, 4.026495], [4.269475, 3.994025, 3.643041], [-0.275467, 0.0, 5.752152], [3.029967, 2.7545, 5.752152], [0.0, 0.0, 0.0], [2.7545, 2.7545, 0.0], [0.0, 0.0, 3.834768], [2.7545, 2.7545, 3.834768], [2.7545, 0.0, 1.917384], [0.0, 2.7545, 1.917384], [2.7545, 0.0, 5.752152], [0.0, 2.7545, 5.752152]]}, "structure_after_relaxing_A": {"symbols": ["O", "O", "O", "O", "O", "O", "O", "O", "O", "O", "O", "O", "Al", "Al", "Al", "Sc", "La", "La", "La", "La"], "cell": [[5.509, 0.0, 0.0], [0.0, 5.509, 0.0], [0.00432, 0.056267, 7.677587]], "positions": [[1.439527, 1.363917, 7.448384], [4.202374, 1.43688, 0.141788], [1.310946, 4.128387, 7.535799], [4.073793, 4.20135, 0.229203], [0.273398, 0.09602, 1.89122], [2.491176, 2.706366, 1.816208], [1.081917, 1.579136, 4.053331], [3.962908, 1.106984, 3.68781], [1.550412, 4.458283, 3.989777], [4.431403, 3.986131, 3.624256], [5.239922, -0.039752, 5.786366], [3.022144, 2.858901, 5.861378], [0.0, -0.0, -0.0], [2.7545, 2.7545, 0.0], [0.00216, 0.028134, 3.838793], [2.75666, 2.782634, 3.838793], [2.749221, -0.00256, 1.873003], [0.009192, 2.72219, 1.864631], [2.764099, 0.058827, 5.804584], [-0.004872, 2.843077, 5.812956]]}}], "superlattice": {"thicknesses_A": {"AgTa₀.₅Nb₀.₅O₃": 21.7, "LaAl₀.₇₅Sc₀.₂₅O₃": 25.0}, "atoms_held": [1, 3, 6, 8, 11, 14, 17, 20, 23, 26, 29, 31, 34, 36, 39, 42, 45, 48, 51, 53, 56, 59, 63, 66, 70, 73, 76, 79, 82, 85, 89, 92, 95, 98, 102, 105, 108, 111, 115, 118], "structure_before_relaxing_A": {"symbols": ["O", "O", "O", "O", "O", "O", "O", "O", "O", "O", "O", "O", "O", "O", "O", "O", "O", "O", "O", "O", "O", "O", "O", "O", "O", "O", "O", "O", "O", "O", "O", "O", "O", "Ta", "Ta", "Ta", "Nb", "Nb", "Nb", "Nb", "Nb", "Ta", "Ta", "Ta", "Ag", "Ag", "Ag", "Ag", "Ag", "Ag", "Ag", "Ag", "Ag", "Ag", "Ag", "O", "O", "O", "O", "O", "O", "O", "O", "O", "O", "O", "O", "O", "O", "O", "O", "O", "O", "O", "O", "O", "O", "O", "O", "O", "O", "O", "O", "O", "O", "O", "O", "O", "O", "O", "O", "O", "O", "O", "Al", "Al", "Al", "Al", "Al", "Al", "Al", "Al", "Al", "Al", "Sc", "Sc", "Sc", "La", "La", "La", "La", "La", "La", "La", "La", "La", "La", "La", "La", "La"], "cell": [[5.509, 0.0, 0.0], [0.0, 5.509, 0.0], [0.007602, 0.182868, 46.699766]], "positions": [[1.153642, 1.788293, 46.509929], [1.143699, 1.605425, 7.718384], [1.141358, 1.605425, 15.626605], [3.899506, 1.148389, 8.097143], [3.897165, 1.148389, 16.005364], [1.614755, 4.543479, 46.510844], [1.604812, 4.360611, 7.719299], [1.602471, 4.360611, 15.62752], [4.360618, 3.903575, 8.098057], [4.358277, 3.903575, 16.006278], [0.260745, 0.053267, 1.974696], [0.258404, 0.053267, 9.882917], [0.256063, 5.562267, 17.791138], [2.492584, 2.807767, 1.979414], [2.490243, 2.807767, 9.887635], [2.487902, 2.807767, 17.795856], [1.146176, 1.606111, 4.143032], [1.143835, 1.606111, 12.051253], [1.141494, 1.606111, 19.959474], [3.89937, 1.149075, 3.764274], [3.897029, 1.149075, 11.672495], [3.894688, 1.149075, 19.580716], [1.607289, 4.359925, 4.143947], [1.604948, 4.359925, 12.052168], [1.602607, 4.359925, 19.960389], [4.360483, 3.902889, 3.765188], [4.358142, 3.902889, 11.673409], [4.355801, 3.902889, 19.58163], [5.245914, 5.455733, 5.933525], [5.243573, 5.455733, 13.841746], [3.014075, 2.701233, 5.928806], [3.011734, 2.701233, 13.837027], [3.009393, 2.701233, 21.745248], [0.0, 0.0, 0.0], [5.506659, 5.509, 7.908221], [5.504318, 5.509, 15.816442], [2.752159, 2.7545, 7.908221], [2.749818, 2.7545, 15.816442], [5.507829, 5.509, 3.95411], [5.505488, 5.509, 11.862331], [5.503147, 5.509, 19.770552], [2.753329, 2.7545, 3.95411], [2.750988, 2.7545, 11.862331], [2.748647, 2.7545, 19.770552], [2.751457, 5.459455, 1.976446], [2.749116, 5.459455, 9.884667], [2.746775, 5.459455, 17.792888], [0.001872, 2.704955, 1.977664], [5.508531, 2.704955, 9.885885], [5.50619, 2.704955, 17.794106], [2.755202, 0.049545, 5.931774], [2.752861, 5.558545, 13.839995], [5.504787, 2.804045, 5.930557], [5.502446, 2.804045, 13.838778], [5.500105, 2.804045, 21.746999], [1.429849, 1.321717, 23.437802], [1.434169, 1.377984, 31.115389], [1.438489, 1.434251, 38.792976], [4.197016, 1.450947, 23.808793], [4.201336, 1.507214, 31.48638], [4.205656, 1.563481, 39.163967], [4.202374, 1.43688, 0.141788], [1.301268, 4.086187, 23.525217], [1.305588, 4.142454, 31.202804], [1.309908, 4.198721, 38.880391], [4.068435, 4.215417, 23.896208], [4.072755, 4.271684, 31.573795], [4.077075, 4.327951, 39.251382], [4.073793, 4.20135, 0.229203], [0.26804, 0.110087, 25.558225], [0.27236, 0.166354, 33.235812], [0.27668, 0.222621, 40.913399], [2.485818, 2.720433, 25.483213], [2.490138, 2.7767, 33.1608], [2.494458, 2.832967, 40.838387], [1.076559, 1.593203, 27.720336], [1.080879, 1.64947, 35.397923], [1.085199, 1.705737, 43.07551], [3.95755, 1.121051, 27.354815], [3.96187, 1.177318, 35.032402], [3.96619, 1.233585, 42.709989], [1.545054, 4.47235, 27.656782], [1.549374, 4.528617, 35.334369], [1.553694, 4.584884, 43.011956], [4.426045, 4.000198, 27.291261], [4.430365, 4.056465, 34.968848], [4.434685, 4.112732, 42.646435], [5.230244, 5.427048, 21.775784], [5.234564, 5.483315, 29.453371], [5.238884, 5.539582, 37.130958], [5.243204, 5.595849, 44.808545], [3.016786, 2.872968, 29.528383], [3.021106, 2.929235, 37.20597], [3.025426, 2.985502, 44.883557], [5.503642, 5.523067, 23.667005], [5.507962, 5.579334, 31.344592], [5.512282, 5.635601, 39.022179], [2.749142, 2.768567, 23.667005], [2.753462, 2.824834, 31.344592], [2.757782, 2.881101, 39.022179], [2.7545, 2.7545, 0.0], [5.505802, 5.551201, 27.505798], [5.510122, 5.607468, 35.183385], [5.514442, 5.663735, 42.860972], [2.751302, 2.796701, 27.505798], [2.755622, 2.852968, 35.183385], [2.759942, 2.909235, 42.860972], [2.743863, 5.520507, 25.540008], [2.748183, 5.576774, 33.217595], [2.752503, 5.633041, 40.895182], [5.512834, 2.736257, 25.531636], [0.008154, 2.792524, 33.209223], [0.012474, 2.848791, 40.88681], [2.754421, 5.525627, 21.794002], [2.758741, 5.581894, 29.471589], [2.763061, 5.638161, 37.149176], [2.767381, 0.185428, 44.826763], [5.49877, 2.857144, 29.479961], [5.50309, 2.913411, 37.157548], [5.50741, 2.969678, 44.835135]]}, "structure_after_relaxing_A": {"symbols": ["O", "O", "O", "O", "O", "O", "O", "O", "O", "O", "O", "O", "O", "O", "O", "O", "O", "O", "O", "O", "O", "O", "O", "O", "O", "O", "O", "O", "O", "O", "O", "O", "O", "Ta", "Ta", "Ta", "Nb", "Nb", "Nb", "Nb", "Nb", "Ta", "Ta", "Ta", "Ag", "Ag", "Ag", "Ag", "Ag", "Ag", "Ag", "Ag", "Ag", "Ag", "Ag", "O", "O", "O", "O", "O", "O", "O", "O", "O", "O", "O", "O", "O", "O", "O", "O", "O", "O", "O", "O", "O", "O", "O", "O", "O", "O", "O", "O", "O", "O", "O", "O", "O", "O", "O", "O", "O", "O", "O", "Al", "Al", "Al", "Al", "Al", "Al", "Al", "Al", "Al", "Al", "Sc", "Sc", "Sc", "La", "La", "La", "La", "La", "La", "La", "La", "La", "La", "La", "La", "La"], "cell": [[5.509, 0.0, 0.0], [0.0, 5.509, 0.0], [0.007602, 0.182868, 46.699766]], "positions": [[1.428039, 1.561609, 46.426992], [1.143699, 1.605425, 7.718384], [1.1315, 1.616027, 15.61158], [3.899506, 1.148389, 8.097143], [3.897291, 1.155101, 15.984331], [1.342768, 4.286489, 46.455201], [1.604812, 4.360611, 7.719299], [1.613632, 4.375907, 15.667815], [4.360618, 3.903575, 8.098057], [4.355031, 3.905735, 16.030301], [0.334039, 0.032137, 2.026889], [0.258404, 0.053267, 9.882917], [0.223684, 5.642747, 17.798341], [2.470401, 2.76863, 1.955384], [2.490243, 2.807767, 9.887635], [2.492794, 2.746626, 17.807684], [1.157029, 1.577282, 4.169627], [1.143835, 1.606111, 12.051253], [1.195816, 1.569544, 20.052369], [3.90586, 1.133389, 3.753931], [3.897029, 1.149075, 11.672495], [3.835457, 1.071178, 19.73098], [1.591807, 4.339098, 4.163267], [1.604948, 4.359925, 12.052168], [1.666987, 4.397412, 19.933896], [4.371867, 3.89241, 3.735376], [4.358142, 3.902889, 11.673409], [4.40111, 3.872852, 19.567201], [5.212965, 5.434068, 5.951042], [5.243573, 5.455733, 13.841746], [3.011569, 2.692145, 5.93029], [3.011734, 2.701233, 13.837027], [2.983861, 2.824611, 21.729268], [-0.019143, 0.031638, 0.165516], [5.506659, 5.509, 7.908221], [5.492696, 5.45537, 15.822542], [2.752159, 2.7545, 7.908221], [2.720687, 2.698109, 15.806001], [5.488931, 5.586993, 4.037023], [5.505488, 5.509, 11.862331], [5.516657, 5.554979, 19.802867], [2.759621, 2.832797, 3.868656], [2.750988, 2.7545, 11.862331], [2.789266, 2.79669, 19.777855], [2.775422, 5.503313, 1.936777], [2.749116, 5.459455, 9.884667], [2.749845, 5.461732, 17.775661], [0.018298, 2.770656, 1.924893], [5.508531, 2.704955, 9.885885], [5.525445, 2.698974, 17.809858], [2.710991, 0.087233, 5.930761], [2.752861, 5.558545, 13.839995], [5.490844, 2.81094, 5.928354], [5.502446, 2.804045, 13.838778], [5.51158, 2.783234, 21.972054], [1.435323, 1.330462, 23.48141], [1.434169, 1.377984, 31.115389], [1.435349, 1.438953, 38.802069], [4.123054, 1.38109, 23.775169], [4.201336, 1.507214, 31.48638], [4.201559, 1.565636, 39.17148], [4.177664, 1.493117, 0.118082], [1.37875, 4.164942, 23.568065], [1.305588, 4.142454, 31.202804], [1.30942, 4.204336, 38.878622], [4.067908, 4.222284, 23.851399], [4.072755, 4.271684, 31.573795], [4.077087, 4.331567, 39.250829], [4.032718, 4.223048, 0.158403], [0.229848, 0.123997, 25.554498], [0.27236, 0.166354, 33.235812], [0.275649, 0.217052, 40.909437], [2.516572, 2.728914, 25.468639], [2.490138, 2.7767, 33.1608], [2.487911, 2.853453, 40.840557], [1.073735, 1.595027, 27.696484], [1.080879, 1.64947, 35.397923], [1.079451, 1.717539, 43.061502], [3.944357, 1.108238, 27.383852], [3.96187, 1.177318, 35.032402], [3.965922, 1.251538, 42.687407], [1.550276, 4.47871, 27.64817], [1.549374, 4.528617, 35.334369], [1.543248, 4.598863, 43.025306], [4.441665, 3.984683, 27.27212], [4.430365, 4.056465, 34.968848], [4.427808, 4.130314, 42.652258], [5.308368, 5.42476, 21.724619], [5.240649, 5.477804, 29.451727], [5.238884, 5.539582, 37.130958], [5.238362, 5.648912, 44.780762], [3.01427, 2.879244, 29.524177], [3.021106, 2.929235, 37.20597], [3.028656, 2.974636, 44.896002], [5.514412, 5.520027, 23.682604], [5.507962, 5.579334, 31.344592], [5.511362, 5.638362, 39.01639], [2.748017, 2.77941, 23.63278], [2.753462, 2.824834, 31.344592], [2.754606, 2.887591, 39.021816], [2.73787, 2.784572, 0.09682], [5.500481, 5.550565, 27.499943], [5.510122, 5.607468, 35.183385], [5.511515, 5.67968, 42.824394], [2.75536, 2.79546, 27.492517], [2.755622, 2.852968, 35.183385], [2.753325, 2.923706, 42.870423], [2.738094, 5.517705, 25.566951], [2.748183, 5.576774, 33.217595], [2.750375, 5.643188, 40.88494], [5.515511, 2.735568, 25.445693], [0.008154, 2.792524, 33.209223], [0.007245, 2.860203, 40.880246], [2.760343, 5.544711, 21.981601], [2.758189, 5.581985, 29.469553], [2.763061, 5.638161, 37.149176], [2.755342, 0.209219, 44.820686], [5.500554, 2.857552, 29.454428], [5.50309, 2.913411, 37.157548], [5.486271, 2.984416, 44.819623]]}}, "run_times": ["r²SCAN relaxation of a strained layer in the DFT code, 4 runs (20 atoms): 62 to 106 s each on 16 vCPUs (Intel Xeon).", "r²SCAN bands and permittivity of a strained layer in the DFT code, 2 runs (20 atoms): 87 to 286 s each on 16 vCPUs (AMD EPYC, Intel Xeon).", "r²SCAN, HSE06, dielectric-dependent hybrid and spin–orbit levels of a strained layer in the DFT code, 2 runs (20 atoms): 267 to 341 s each on 16 vCPUs (Intel Xeon).", "r²SCAN relaxation of the superlattice (120 atoms): 404 s on 16 vCPUs (Intel Xeon)."]}